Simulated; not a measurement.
{"formula": "Y11Pd4Zn9", "space_group": "Cmmm", "property": "relaxed structure and formation energy", "method": {"name": "r²SCAN", "program": "dft", "known_error": "On alloys and other crystals with few anions or none in our tests, it missed measured formation enthalpies by 0.05 eV per atom and volumes by 1.5% on average. Its competing phases and elements may have used any of our builds. Put on one zero, their energies agreed within 0.13 meV per atom in nine of ten, but about one magnetic run in fifty ended in another state."}, "notes": ["The hull is built from a list of measured and predicted phases of these elements, in the same method. Most of those were relaxed by a learned potential and then loosely by DFT, which in a few left the potential's cell as it was.", "In our tests the cohesive energies of 22 transition metals missed by 0.4 eV per atom on average, and a compound carries its elements' errors in proportion.", "The states at the Fermi level are averaged over about 0.1 eV.", "A label such as Y1 counts that element's sites, in the structure's order.", "The formation energy is relative to hcp Y (ferromagnetic in r²SCAN, unlike the real metal; the moments lower that metal by about 40 meV per Y atom), fcc Pd (ferromagnetic in r²SCAN, unlike the real metal; the moments lower that metal by about 10 meV per Pd atom) and hcp Zn.", "Our list of phases has no other structure of this formula, so none was compared."], "structure": {"cell": {"a": 13.925, "b": 20.834, "c": 3.627}, "sites": [["Y", "2a", 0, 0, 0], ["Y", "4g", 0.2739, 0, 0], ["Y", "4i", 0, 0.1699, 0], ["Y", "4i", 0, 0.3611, 0], ["Y", "8p", 0.2423, 0.1706, 0], ["Pd", "8q", 0.147, 0.4064, 0.5], ["Zn", "2c", 0.5, 0, 0.5], ["Zn", "8q", 0.1068, 0.2627, 0.5], ["Zn", "8q", 0.1323, 0.0779, 0.5]], "relaxed_in": "r²SCAN", "before_relaxation": {"source": "a guess, made by putting other elements into a known structure and scaling its cell", "space_group": "Cmmm", "cell": {"a": 13.957, "b": 21.083, "c": 3.59}, "sites": [["Y", "2a", 0, 0, 0], ["Y", "4g", 0.3014, 0, 0], ["Y", "4i", 0, 0.1679, 0], ["Y", "4i", 0, 0.372, 0], ["Y", "8p", 0.2436, 0.1699, 0], ["Pd", "8q", 0.1515, 0.4001, 0.5], ["Zn", "2c", 0.5, 0, 0.5], ["Zn", "8q", 0.1019, 0.2664, 0.5], ["Zn", "8q", 0.1459, 0.071, 0.5]]}}, "values": {"formation_energy_eV_per_atom": -0.545, "energy_above_hull_meV_per_atom": 36, "cohesive_energy_eV_per_atom": 3.67, "band_gap_eV": 0.0, "states_at_fermi_level_per_eV_per_atom": 0.7, "unenhanced_sommerfeld_coefficient_mJ_per_K2_per_mol_of_atoms": 1.65, "density_g_per_cm3": 6.29, "volume_Å3_per_atom": 21.92, "magnetic_order": "none", "dimensions_of_bonding": 3, "is_polar": false, "nearest_neighbours_Å": {"Pd–Zn": 2.83, "Y–Pd": 2.87, "Zn–Zn": 2.97, "Y–Zn": 3.04}, "neighbours": {"Y1": "8 Zn at 3.05 Å and 4 Y (2 at 3.54 and 2 at 3.63 Å)", "Y2": "4 Pd at 2.88 Å, 4 Zn at 3.13 Å and 4 Y (2 at 3.58 and 2 at 3.63 Å)", "Y3": "8 Zn (4 at 3.04 and 4 at 3.22 Å) and 5 Y (2 at 3.37, 1 at 3.54 and 2 at 3.63 Å)", "Y4": "4 Pd at 2.89 Å, 6 Zn (4 at 3.12 and 2 at 3.42 Å) and 4 Y (2 at 3.63 and 2 at 3.65 Å)", "Y5": "2 Pd at 2.87 Å, 6 Zn (2 at 3.06, 2 at 3.10 and 2 at 3.25 Å) and 6 Y at 3.32 to 3.65 Å", "Pd": "3 Zn (1 at 2.83, 1 at 3.05 and 1 at 3.09 Å) and 6 Y (2 at 2.87, 2 at 2.88 and 2 at 2.89 Å)", "Zn1": "4 Pd at 2.83 Å and 4 Y at 3.42 Å", "Zn2 and Zn3": "1 Zn at 2.97 to 3.24 Å, 8 Y at 3.04 to 3.25 Å and 1 Pd at 3.05 to 3.09 Å"}, "shortest_distances_of_other_pairs_Å": {"Pd–Pd": 3.63}, "lowest_mixture_of_other_formulas": [{"formula": "YZn", "space_group": "Pm-3m", "share_of_atoms": 0.417, "formation_energy_eV_per_atom": -0.385, "structure_is_from": "the Materials Project"}, {"formula": "YPd", "space_group": "Cmcm", "share_of_atoms": 0.333, "formation_energy_eV_per_atom": -0.921, "structure_is_from": "the Materials Project"}, {"formula": "YZn2", "space_group": "Imma", "share_of_atoms": 0.25, "formation_energy_eV_per_atom": -0.453, "structure_is_by_analogy": true}], "energy_above_that_mixture_meV_per_atom": 36}, "notes_on_the_results": {"notes": ["DFT reaches this structure both by itself and after a learned potential has taken the relaxation's first steps. No distortion of lower symmetry was looked for, except any that an order of spins or orbitals brings, so the crystal may be unstable against one.", "No lower state came from starting with parallel spins."]}, "run_times": {"relaxation_and_ground_state": ["The learned potential PET-MAD, first guess at the structure, which DFT may not use (24 atoms): 14 s on 4 vCPUs (AMD EPYC).", "r²SCAN single point, 3 runs (24 atoms): from 31 s (64 k-points, light settings) to 68 s (20 k-points, spin-polarised) on 4 vCPUs (Intel Xeon), summing to 2.7 min.", "r²SCAN single point, 3 runs (24 atoms): from 15 s (168 k-points) to 39 s (64 k-points, spin-polarised, light settings) on 16 vCPUs (Intel Xeon), summing to 71 s.", "r²SCAN relaxation, 2 runs (24 atoms, 6 steps): 32 s (40 k-points) and 49 s (90 k-points) on 16 vCPUs (Intel Xeon).", "r²SCAN single point with band energies (24 atoms, 108 k-points, bands at 104 k-points): 57 s on 16 vCPUs (Intel Xeon).", "Together these used 67 vCPU-minutes."]}}